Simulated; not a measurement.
{"formula": "C4H20B6N2O14", "space_group": "P-1", "property": "Bader charges", "method": {"name": "r²SCAN+rVV10, with Bader's analysis of the density", "program": "our DFT code", "known_error": "In our tests on over 100 crystals, our DFT code's and VASP's mean charges of an element differed by 0.01 e in the median, and by about 0.3 e at most, in perchlorates, where our DFT code's match a calculation with all the electrons."}, "notes": ["Sites are numbered by element in the order of the structure's list, and are given only where an element's atoms differ by 0.05 e or more.", "A Bader charge is not an oxidation state: in a salt it's usually smaller, and in an alloy it also counts how the atoms share the space.", "Our own script averages the atoms' charges, and gives any maximum of the density on a bond between two like atoms of a non-metal or metalloid to those atoms.", "The remaining notes are on the crystal's structure and ground state.", "In a crystal of molecules, the gap in r²SCAN+rVV10 was typically 35 to 45% narrower than by G₀W₀ in our tests."], "structure": {"cell": {"a": 5.677, "b": 6.302, "c": 11.583, "alpha": 92.17, "beta": 97.89, "gamma": 116.06}, "sites": [["C", "2i", 0.1008, 0.2515, 0.4951], ["C", "2i", 0.2569, 0.151, 0.5713], ["H", "2i", -0.0118, 0.6093, 0.0844], ["H", "2i", 0.0267, 0.7059, 0.456], ["H", "2i", 0.0542, 0.0479, 0.3416], ["H", "2i", 0.1741, 0.8406, 0.6561], ["H", "2i", 0.167, 0.5496, 0.7504], ["H", "2i", 0.2346, 0.4122, 0.4616], ["H", "2i", 0.2325, 0.8665, 0.2443], ["H", "2i", 0.3711, 0.2743, 0.6495], ["H", "2i", 0.3918, 0.1172, 0.5234], ["H", "2i", 0.3992, 0.0256, 0.8984], ["B", "2i", 0.2012, 0.4382, 0.1439], ["B", "2i", 0.3188, 0.204, 0.0156], ["B", "2i", 0.4412, 0.2213, 0.2353], ["O", "2i", 0.0823, 0.5846, 0.1567], ["O", "2i", 0.1973, 0.3518, 0.0306], ["O", "2i", 0.2862, 0.656, 0.7027], ["O", "2i", 0.308, 0.1268, 0.903], ["O", "2i", 0.3017, 0.0147, 0.2951], ["O", "2i", 0.311, 0.3797, 0.2391], ["O", "2i", 0.4374, 0.146, 0.1104], ["N", "2i", 0.071, 0.9223, 0.6075]], "relaxed_in": "r²SCAN+rVV10", "starting_structure": "a measured one from the Crystallography Open Database"}, "values": {"mean_charges_e": {"C": 0.3, "H": 0.39, "B": 2.43, "O": -1.52, "N": -1.16}, "charges_of_unlike_sites_e": {"H1": 0.65, "H2": 0.06, "H3": 0.53, "H4": 0.54, "H5": 0.61, "H6": 0.07, "H7": 0.63, "H8": 0.12, "H9": 0.06, "H10": 0.64, "O1": -1.46, "O2": -1.63, "O3": -1.41, "O4": -1.47, "O5": -1.43, "O6": -1.62, "O7": -1.62}, "mean_basin_volumes_Å3": {"C": 7.8, "H": 3.6, "B": 1.4, "O": 16.6, "N": 10.6}}, "ground_state": {"method": "r²SCAN+rVV10", "program": "our DFT code", "energy_above_hull_meV_per_atom": 44, "magnetic_order": "none"}, "run_times": {"this_property": ["Our DFT code, r²SCAN+rVV10 single point with Bader charges (46 atoms, 120 k-points): 30 s on 16 vCPUs (AMD EPYC)."]}}